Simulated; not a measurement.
{"formula": "La2NiIr3Si4", "space_group": "P-4m2", "property": "magnetic ground state among collinear orders", "method": {"name": "r²SCAN", "program": "dft", "known_error": "On metals of V to Ni other than oxides and halides in our tests, it told rightly whether a magnet has a net moment or is an antiferromagnet in 82 of 96, made strong magnets' net moments 14% too large on average, and gave moments to 13 of 22 that have no magnetic order. Its competing phases and elements may have used any of our builds. Put on one zero, their energies agreed within 0.13 meV per atom in nine of ten, but about one magnetic run in fifty ended in another state."}, "notes": ["The moments are spins alone, and a site's is that within a sphere whose radius is about 0.4 of its atom's shortest bond.", "A label such as Ir1 counts that element's sites, in the structure's order.", "The values with spin–orbit coupling rest on a further run, with no atom moved and the spins started along c. All the others leave it out.", "Plain r²SCAN's moments in the antiferromagnetic metals that we tested were about right where the measured ones are large, but 1 to 2 μB too high where those are about 2 μB or less. Plain r²SCAN also gives moments, small or large, to many metals that have no magnetic order."], "caution": "Some of these results are doubtful; see the notes after them.", "structure": {"cell": {"a": 4.192, "c": 9.909}, "sites": [["La", "2g", 0, 0.5, 0.2528], ["Ni", "1a", 0, 0, 0], ["Ir", "1b", 0.5, 0.5, 0], ["Ir", "2g", 0, 0.5, 0.6268], ["Si", "1c", 0.5, 0.5, 0.5], ["Si", "1d", 0, 0, 0.5], ["Si", "2g", 0, 0.5, 0.8748]], "relaxed_in": "r²SCAN", "starting_structure": "a calculated one from the Alexandria database"}, "values": {"magnetic_order": "antiferromagnetic", "kind_of_order_is_decided_in_this_method": false, "net_moment_μB_per_formula_unit": 0.0, "site_moments_μB": {"Ni": [0.43, -0.43], "Ir1": [0.15, -0.15]}, "with_spin_orbit": {"sizes_of_spin_moments_μB": {"Ni": 0.35}}, "without_it_on_the_same_k_points": {"sizes_of_spin_moments_μB": {"Ni": 0.38}}, "list_of_orders": [{"order": "the ground state's order (spins opposed in none of the Ni–Ni pairs at 4.19 Å and all at 9.91 Å)", "energy_meV_per_magnetic_atom": -4.1}, {"order": "parallel spins", "energy_meV_per_magnetic_atom": 0}, {"order": "spins opposed in all of the Ni–Ni pairs at 4.19 Å and none at 9.91 Å", "energy_meV_per_magnetic_atom": 1.6}, {"order": "spins opposed in all of the Ni–Ni pairs at 4.19 Å and all at 9.91 Å", "energy_meV_per_magnetic_atom": 2.0}]}, "ground_state": {"method": "r²SCAN", "program": "dft", "energy_above_hull_meV_per_atom": 53}, "notes_on_the_results": {"notes": ["By their coarse meshes of k-points, the list's energies can be several meV off.", "The magnetic order is undecided, since the lowest states are too close to rank with confidence. One of them has a net moment of 0.6 μB per formula unit, and the values are for another. Spins are parallel out to 9.37 Å, and opposed in all of the Ni–Ni pairs at 9.91 Å and in all at 10.76 Å. The spins form alternating (001) layers, 9.9 Å apart. DFT often gives a metal weak moments that the real one lacks, so this one's may not be real.", "This is the lowest state found from eight collinear starts. The list's distances and energies, per Ni, are from rougher runs with fewer k-points, on the structure relaxed from parallel spins. With the full k-points, and relaxed only where that promised a gain, this state lies 2.1 meV per Ni below parallel spins. Relaxing this order promised next to no gain, so its structure is the one to which the parallel start relaxed. The list leaves out further states, from +12.8 up."]}}